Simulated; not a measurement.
{"formula": "LaY2Au2Zn2Si4", "space_group": "Immm", "property": "relaxed structure and formation energy", "method": {"name": "r²SCAN", "program": "our DFT code", "known_error": "On alloys and other crystals with few anions or none in our tests, it missed measured formation enthalpies by 0.05 eV per atom and volumes by 1.5% on average. Its competing phases and elements may have used any of our builds. Put on one zero, their energies agreed within 0.13 meV per atom in nine of ten, but about one magnetic run in fifty ended in another state."}, "notes": ["A learned potential took the relaxation's first steps, and DFT finished it. No distortion of lower symmetry was looked for, except any that an order of spins or orbitals brings, so the crystal may be unstable against one.", "The values with spin–orbit coupling rest on a further run, with no atom moved. All the others leave it out. In our tests on six compounds, our DFT code and VASP differed by 0.01 eV per atom on average in the coupling's effect on the formation energy.", "The hull is built from a list of measured and predicted phases of these elements, in the same method. Most of those were relaxed by a learned potential and then loosely by DFT, which in a few left the potential's cell as it was.", "In our tests the cohesive energies of 22 transition metals missed by 0.4 eV per atom on average, and a compound carries its elements' errors in proportion.", "The states at the Fermi level are averaged over about 0.1 eV.", "A label such as Si1 counts that element's sites, in the structure's order.", "Our list of phases has no other structure of this formula, so none was compared."], "values": {"formation_energy_eV_per_atom": -0.665, "energy_above_hull_meV_per_atom": 86, "cohesive_energy_eV_per_atom": 4.36, "band_gap_eV": 0.0, "states_at_fermi_level_per_eV_per_atom": 0.32, "unenhanced_sommerfeld_coefficient_mJ_per_K2_per_mol_of_atoms": 0.75, "density_g_per_cm3": 7.29, "volume_Å3_per_atom": 19.74, "magnetic_order": "none", "formation_energy_with_spin_orbit_eV_per_atom": -0.676, "band_gap_with_spin_orbit_eV": 0.0, "states_at_fermi_level_with_spin_orbit_per_eV_per_atom": 0.32, "dimensions_of_bonding": 3, "is_polar": false, "nearest_neighbours_Å": {"Zn–Si": 2.31, "Au–Si": 2.53, "La–Zn": 3.17, "Y–Si": 3.17}, "neighbours": {"La": "4 Zn at 3.17 Å and 8 Si at 3.21 Å", "Y": "6 Si (4 at 3.17 and 2 at 3.20 Å), 4 Zn at 3.23 Å and 4 Au (2 at 3.28 and 2 at 3.31 Å)", "Au": "4 Si (2 at 2.53 and 2 at 2.59 Å), 4 Au at 2.98 Å and 4 Y (2 at 3.28 and 2 at 3.31 Å)", "Zn": "3 Si (1 at 2.31 and 2 at 2.39 Å), 2 La at 3.17 Å and 4 Y at 3.23 Å", "Si1": "2 Zn at 2.39 Å, 1 Si at 2.40 Å, 2 Y at 3.20 Å and 4 La at 3.21 Å", "Si2": "1 Zn at 2.31 Å, 4 Au (2 at 2.53 and 2 at 2.59 Å) and 4 Y at 3.17 Å"}, "lowest_mixture_of_other_formulas": [{"formula": "Y3Au2Si4", "space_group": "C2/m", "share_of_atoms": 0.545, "formation_energy_eV_per_atom": -0.88, "structure_is_from": "OQMD"}, {"formula": "La2AuSi3", "space_group": "Fmmm", "share_of_atoms": 0.202, "formation_energy_eV_per_atom": -0.906, "structure_is_from": "Alexandria"}, {"formula": "LaAu2Zn9", "space_group": "I4_1/amd", "share_of_atoms": 0.101, "formation_energy_eV_per_atom": -0.356, "structure_is_from": "Alexandria"}, {"formula": "LaAuZn4Si2", "space_group": "P4/mmm", "share_of_atoms": 0.081, "formation_energy_eV_per_atom": -0.426, "structure_is_from": "our own calculations"}, {"formula": "LaZn13", "space_group": "Fm-3c", "share_of_atoms": 0.071, "formation_energy_eV_per_atom": -0.249, "structure_is_from": "the Materials Project"}], "energy_above_that_mixture_meV_per_atom": 86}, "structure": {"cell": {"a": 4.182, "b": 4.241, "c": 24.492}, "sites": [["La", "2a", 0, 0, 0], ["Y", "4j", 0.5, 0, 0.1466], ["Au", "4i", 0, 0, 0.2514], ["Zn", "4j", 0.5, 0, 0.404], ["Si", "4i", 0, 0, 0.451], ["Si", "4j", 0.5, 0, 0.3095]], "relaxed_in": "r²SCAN", "before_relaxation": {"source": "a calculated one from the Open Quantum Materials Database", "space_group": "Immm", "cell": {"a": 4.202, "b": 4.223, "c": 24.69}, "sites": [["La", "2a", 0, 0, 0], ["Y", "4j", 0.5, 0, 0.1461], ["Au", "4i", 0, 0, 0.2506], ["Zn", "4j", 0.5, 0, 0.4044], ["Si", "4i", 0, 0, 0.4515], ["Si", "4j", 0.5, 0, 0.3101]]}}, "notes_on_the_results": {"notes": ["The formation energy is relative to double hcp La, hcp Y (ferromagnetic in r²SCAN, unlike the real metal; the moments lower that metal by about 40 meV per Y atom), fcc Au, hcp Zn and diamond Si.", "No lower state came from starting with parallel spins."]}, "run_times": {"relaxation_and_ground_state": ["The learned potential PET-MAD, first guess at the structure, which DFT may not use (11 atoms): 17 s on 4 vCPUs (AMD EPYC).", "Our DFT code, r²SCAN single point, 5 runs (11 atoms): from 10 s (144 k-points, light settings) to 21 s (400 k-points) on 4 vCPUs, summing to 79 s.", "Our DFT code, r²SCAN relaxation (11 atoms, 200 k-points, 5 steps): 7 s on 16 vCPUs (AMD EPYC).", "Our DFT code, r²SCAN single point with band energies (11 atoms, 200 k-points, bands at 174 k-points): 14 s on 16 vCPUs (AMD EPYC).", "Our DFT code, r²SCAN single point with density of states (11 atoms, 147 k-points, 1,176-point k-mesh for the density of states): 9 s on 16 vCPUs (AMD EPYC).", "Our DFT code, r²SCAN+SOC single point with density of states (11 atoms, 147 k-points, 1,176-point k-mesh for the density of states): 35 s on 16 vCPUs (AMD EPYC).", "Together these used 24 vCPU-minutes."]}}